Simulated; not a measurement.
{"formula": "SrBi2O6", "space_group": "P-31m", "property": "the band gap in LAK, TASK, mTASK or HLE17, semilocal stand-ins for a hybrid", "method": {"name": "a meta-GGA made for gaps, starting from the crystal as relaxed in r²SCAN", "program": "VASP 6.6.1", "settings": {"functional": "TASK"}, "run_in": "TASK", "in_general": "Each meta-GGA is self-consistent on the ground state's structure and magnetic order, without spin–orbit coupling. In our tests against measured gaps, mean errors for s–p semiconductors and wide-gap insulators were: TASK +0.1 and −0.5 eV, mTASK +0.4 and +0.5, LAK −0.2 and −2.4, HLE17 −0.3 and −1.7, and r²SCAN −0.6 and −2.5. All were low for oxides with empty d shells, and TASK averaged −0.7 in oxides and fluorides. VASP gives the levels, and our own scripts find the band edges. Any check in GPAW calls Libxc through a wrapper of our own for LAK and HLE17, and makes some of its PAW files afresh.", "caveats": ["With Tl, Pb or Bi, TASK's gaps lay 0.9 eV over the measured ones on average in our 15 tests, partly for want of spin–orbit coupling."]}, "notes": ["With Tl, Pb or Bi, TASK's gaps lay 0.9 eV over the measured ones on average in our 15 tests, partly for want of spin–orbit coupling."], "values": {"band_gap_in_TASK_in_eV": 2.3, "excess_of_the_least_direct_gap_over_the_band_gap_in_TASK_in_eV": 0.23}, "structure": {"cell": {"a": 5.571, "c": 5.369}, "sites": [["Sr", "1a", 0, 0, 0], ["Bi", "2d", "1/3", "2/3", 0.5], ["O", "6k", 0.3706, 0, 0.2831]], "relaxed_in": "r²SCAN", "starting_structure": "a measured one from the Crystallography Open Database"}, "notes_on_the_results": {"notes": ["Band gap in TASK, by VASP, on the structure that r²SCAN gave: 2.30 eV, indirect, from a point near k = (0.33, 0.33, 0.24) to Γ. The least direct gap is 2.53 eV, at Γ. Here k is in the reciprocal axes of the conventional cell.", "Band gap in r²SCAN itself, by our DFT code in the ground state: 1.77 eV, indirect, from a point near k = (0.33, 0.33, 0.24) to Γ."]}, "run_times": {"this_calculation": ["VASP, TASK ground state and band-edge search (9 atoms, 80 k-points): 96 s on 16 vCPUs (AMD EPYC)."]}}